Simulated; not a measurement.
{"series": "A free film of monoclinic (P2₁/c) HfO2 with (100) faces, 6 layers of cations thick, at its crystal's own lattice, with n × (O added as a peroxide) on each face of the cell", "what_changes": "the number n", "about": "These values are gathered from the members' own records, and the series may have further members that aren't given here. A pair of members is compared in the methods that have both. The methods disagree on it if two put it in opposite orders, each by more than any stated margin, and it's otherwise too close to tell if one is within that margin. Signs are counted likewise. A percentage is null where the mean size is within the margin. Agreement between methods doesn't show that they're right.", "quantities": [{"quantity": "the mean surface energy of its two faces, against free O2 at 0 K, in J/m²", "methods_and_checks": ["Single points, in VASP unless another code is named, on r²SCAN+rVV10 structures that the learned potential PET-MAD searched, at 0 K with static nuclei. One-shot HSE06 is HSE06's energy and levels on r²SCAN+rVV10's orbitals, without self-consistency. It hasn't been checked against measurements. A search with twice the effort, from another seed, found a lower form, by over 0.02 J/m², in 3 of 34 films with an ending or moved ions that keep their phase. The largest gain was 0.09 J/m², or 8% of their mean surface energy. The records give the forms so found, but a film with no such start may have missed as much."], "members": [{"member": "n = 1", "r²SCAN+rVV10": 2.44, "r²SCAN": 2.264, "PBEsol": 2.023, "LDA": 2.081, "one-shot HSE06": 2.209, "HSE06": 2.201}, {"member": "n = 2", "r²SCAN+rVV10": 2.439, "r²SCAN": 2.312, "PBEsol": 2.021, "LDA": 1.929, "one-shot HSE06": 2.315, "HSE06": 2.306}], "agreement": {"margin": 0.02, "all methods": {"on_each_member's_sign": {"agree": 2, "disagree": 0}, "on_each_pair's_order": {"agree": 0, "disagree": 1}}, "r²SCAN against r²SCAN+rVV10": {"on_each_member's_sign": {"agree": 2, "disagree": 0}, "on_each_pair's_order": {"agree": 0, "disagree": 0, "too_close_to_tell": 1}, "mean_difference": -0.152, "mean_absolute_difference_as_percent_of_the_mean_size": 6.2, "mean_absolute_difference_in_changes_between_members_as_percent_of_their_mean_size": null}, "PBEsol against r²SCAN+rVV10": {"on_each_member's_sign": {"agree": 2, "disagree": 0}, "on_each_pair's_order": {"agree": 0, "disagree": 0, "too_close_to_tell": 1}, "mean_difference": -0.417, "mean_absolute_difference_as_percent_of_the_mean_size": 17.1, "mean_absolute_difference_in_changes_between_members_as_percent_of_their_mean_size": null}, "LDA against r²SCAN+rVV10": {"on_each_member's_sign": {"agree": 2, "disagree": 0}, "on_each_pair's_order": {"agree": 0, "disagree": 0, "too_close_to_tell": 1}, "mean_difference": -0.434, "mean_absolute_difference_as_percent_of_the_mean_size": 17.8, "mean_absolute_difference_in_changes_between_members_as_percent_of_their_mean_size": null}, "one-shot HSE06 against r²SCAN+rVV10": {"on_each_member's_sign": {"agree": 2, "disagree": 0}, "on_each_pair's_order": {"agree": 0, "disagree": 0, "too_close_to_tell": 1}, "mean_difference": -0.177, "mean_absolute_difference_as_percent_of_the_mean_size": 7.3, "mean_absolute_difference_in_changes_between_members_as_percent_of_their_mean_size": null}, "HSE06 against r²SCAN+rVV10": {"on_each_member's_sign": {"agree": 2, "disagree": 0}, "on_each_pair's_order": {"agree": 0, "disagree": 0, "too_close_to_tell": 1}, "mean_difference": -0.186, "mean_absolute_difference_as_percent_of_the_mean_size": 7.6, "mean_absolute_difference_in_changes_between_members_as_percent_of_their_mean_size": null}}}, {"quantity": "the film's energy over the compound's usual crystal, against free O2 at 0 K, in meV per cation", "methods_and_checks": ["Single points, in VASP unless another code is named, on r²SCAN+rVV10 structures that the learned potential PET-MAD searched, at 0 K with static nuclei. One-shot HSE06 is HSE06's energy and levels on r²SCAN+rVV10's orbitals, without self-consistency. It hasn't been checked against measurements. A search with twice the effort, from another seed, found a lower form, by over 0.02 J/m², in 3 of 34 films with an ending or moved ions that keep their phase. The largest gain was 0.09 J/m², or 8% of their mean surface energy. The records give the forms so found, but a film with no such start may have missed as much."], "members": [{"member": "n = 1", "r²SCAN+rVV10": 690.5, "r²SCAN": 640.7, "PBEsol": 572.5, "LDA": 588.9, "one-shot HSE06": 625.1, "HSE06": 622.9}, {"member": "n = 2", "r²SCAN+rVV10": 690.1, "r²SCAN": 654.3, "PBEsol": 571.9, "LDA": 546.0, "one-shot HSE06": 655.2, "HSE06": 652.7}], "agreement": {"margin": 3.0, "all methods": {"on_each_member's_sign": {"agree": 2, "disagree": 0}, "on_each_pair's_order": {"agree": 0, "disagree": 1}}, "r²SCAN against r²SCAN+rVV10": {"on_each_member's_sign": {"agree": 2, "disagree": 0}, "on_each_pair's_order": {"agree": 0, "disagree": 0, "too_close_to_tell": 1}, "mean_difference": -42.8, "mean_absolute_difference_as_percent_of_the_mean_size": 6.2, "mean_absolute_difference_in_changes_between_members_as_percent_of_their_mean_size": null}, "PBEsol against r²SCAN+rVV10": {"on_each_member's_sign": {"agree": 2, "disagree": 0}, "on_each_pair's_order": {"agree": 0, "disagree": 0, "too_close_to_tell": 1}, "mean_difference": -118.0, "mean_absolute_difference_as_percent_of_the_mean_size": 17.1, "mean_absolute_difference_in_changes_between_members_as_percent_of_their_mean_size": null}, "LDA against r²SCAN+rVV10": {"on_each_member's_sign": {"agree": 2, "disagree": 0}, "on_each_pair's_order": {"agree": 0, "disagree": 0, "too_close_to_tell": 1}, "mean_difference": -123.0, "mean_absolute_difference_as_percent_of_the_mean_size": 17.8, "mean_absolute_difference_in_changes_between_members_as_percent_of_their_mean_size": null}, "one-shot HSE06 against r²SCAN+rVV10": {"on_each_member's_sign": {"agree": 2, "disagree": 0}, "on_each_pair's_order": {"agree": 0, "disagree": 0, "too_close_to_tell": 1}, "mean_difference": -50.1, "mean_absolute_difference_as_percent_of_the_mean_size": 7.3, "mean_absolute_difference_in_changes_between_members_as_percent_of_their_mean_size": null}, "HSE06 against r²SCAN+rVV10": {"on_each_member's_sign": {"agree": 2, "disagree": 0}, "on_each_pair's_order": {"agree": 0, "disagree": 0, "too_close_to_tell": 1}, "mean_difference": -52.5, "mean_absolute_difference_as_percent_of_the_mean_size": 7.6, "mean_absolute_difference_in_changes_between_members_as_percent_of_their_mean_size": null}}}, {"quantity": "the film's gap, in eV", "methods_and_checks": ["Single points, in VASP unless another code is named, on r²SCAN+rVV10 structures that the learned potential PET-MAD searched, at 0 K with static nuclei. One-shot HSE06 is HSE06's energy and levels on r²SCAN+rVV10's orbitals, without self-consistency. The crystals' ionisation energies in HSE06, one-shot or self-consistent, against 9 from photoemission on oxides and GaN: 7% off on average (our mark is 10%), and 3 are too large in size; the changes between them are 71% off (mark 50%), and 24 of 27 go the right way. This missed our marks. A search with twice the effort, from another seed, found a lower form, by over 0.02 J/m², in 3 of 34 films with an ending or moved ions that keep their phase. The largest gain was 0.09 J/m², or 8% of their mean surface energy. The records give the forms so found, but a film with no such start may have missed as much. One-shot gaps are wider than self-consistent ones by 10% in TiO2, 32% in CeO2, and within 5% of them in our other compounds that had both."], "members": [{"member": "n = 1", "r²SCAN+rVV10": 3.27, "one-shot HSE06": 4.61, "HSE06": 4.45}, {"member": "n = 2", "r²SCAN+rVV10": 3.33, "one-shot HSE06": 4.62, "HSE06": 4.41}], "agreement": {"margin": 0.05, "all methods": {"on_each_member's_sign": {"agree": 2, "disagree": 0}, "on_each_pair's_order": {"agree": 0, "disagree": 0, "too_close_to_tell": 1}}, "one-shot HSE06 against r²SCAN+rVV10": {"on_each_member's_sign": {"agree": 2, "disagree": 0}, "on_each_pair's_order": {"agree": 0, "disagree": 0, "too_close_to_tell": 1}, "mean_difference": 1.32, "mean_absolute_difference_as_percent_of_the_mean_size": 39.8, "mean_absolute_difference_in_changes_between_members_as_percent_of_their_mean_size": 83.3}, "HSE06 against r²SCAN+rVV10": {"on_each_member's_sign": {"agree": 2, "disagree": 0}, "on_each_pair's_order": {"agree": 0, "disagree": 0, "too_close_to_tell": 1}, "mean_difference": 1.13, "mean_absolute_difference_as_percent_of_the_mean_size": 34.2, "mean_absolute_difference_in_changes_between_members_as_percent_of_their_mean_size": 166.7}}}, {"quantity": "the crystal's ionisation energy through the film's faces, as their mean, in eV", "methods_and_checks": ["Single points, in VASP unless another code is named, on r²SCAN+rVV10 structures that the learned potential PET-MAD searched, at 0 K with static nuclei. One-shot HSE06 is HSE06's energy and levels on r²SCAN+rVV10's orbitals, without self-consistency. The crystals' ionisation energies in HSE06, one-shot or self-consistent, against 9 from photoemission on oxides and GaN: 7% off on average (our mark is 10%), and 3 are too large in size; the changes between them are 71% off (mark 50%), and 24 of 27 go the right way. This missed our marks. A search with twice the effort, from another seed, found a lower form, by over 0.02 J/m², in 3 of 34 films with an ending or moved ions that keep their phase. The largest gain was 0.09 J/m², or 8% of their mean surface energy. The records give the forms so found, but a film with no such start may have missed as much. One-shot gaps are wider than self-consistent ones by 10% in TiO2, 32% in CeO2, and within 5% of them in our other compounds that had both."], "members": [{"member": "n = 1", "r²SCAN+rVV10": 8.59, "one-shot HSE06": 9.33, "HSE06": 9.39}, {"member": "n = 2", "r²SCAN+rVV10": 9.35, "one-shot HSE06": 10.09, "HSE06": 10.24}], "agreement": {"margin": 0.05, "all methods": {"on_each_member's_sign": {"agree": 2, "disagree": 0}, "on_each_pair's_order": {"agree": 1, "disagree": 0}}, "one-shot HSE06 against r²SCAN+rVV10": {"on_each_member's_sign": {"agree": 2, "disagree": 0}, "on_each_pair's_order": {"agree": 1, "disagree": 0}, "mean_difference": 0.74, "mean_absolute_difference_as_percent_of_the_mean_size": 8.2, "mean_absolute_difference_in_changes_between_members_as_percent_of_their_mean_size": 0.0}, "HSE06 against r²SCAN+rVV10": {"on_each_member's_sign": {"agree": 2, "disagree": 0}, "on_each_pair's_order": {"agree": 1, "disagree": 0}, "mean_difference": 0.845, "mean_absolute_difference_as_percent_of_the_mean_size": 9.4, "mean_absolute_difference_in_changes_between_members_as_percent_of_their_mean_size": 11.8}}}, {"quantity": "the energy of the change from the bare film, against free O2 at 0 K, in eV for each (O added as a peroxide)", "methods_and_checks": ["Single points, in VASP unless another code is named, on r²SCAN+rVV10 structures that the learned potential PET-MAD searched, at 0 K with static nuclei. One-shot HSE06 is HSE06's energy and levels on r²SCAN+rVV10's orbitals, without self-consistency. It hasn't been checked against measurements. A search with twice the effort, from another seed, found a lower form, by over 0.02 J/m², in 3 of 34 films with an ending or moved ions that keep their phase. The largest gain was 0.09 J/m², or 8% of their mean surface energy. The records give the forms so found, but a film with no such start may have missed as much."], "members": [{"member": "n = 1", "r²SCAN+rVV10": 0.405, "r²SCAN": 0.508, "PBEsol": 0.353, "LDA": 0.078, "one-shot HSE06": 0.651, "HSE06": 0.644}, {"member": "n = 2", "r²SCAN+rVV10": 0.201, "r²SCAN": 0.295, "PBEsol": 0.175, "LDA": -0.09, "one-shot HSE06": 0.416, "HSE06": 0.412}], "agreement": {"margin": 0.03, "all methods": {"on_each_member's_sign": {"agree": 1, "disagree": 1}, "on_each_pair's_order": {"agree": 1, "disagree": 0}}, "r²SCAN against r²SCAN+rVV10": {"on_each_member's_sign": {"agree": 2, "disagree": 0}, "on_each_pair's_order": {"agree": 1, "disagree": 0}, "mean_difference": 0.0985, "mean_absolute_difference_as_percent_of_the_mean_size": 32.5, "mean_absolute_difference_in_changes_between_members_as_percent_of_their_mean_size": 4.4}, "PBEsol against r²SCAN+rVV10": {"on_each_member's_sign": {"agree": 2, "disagree": 0}, "on_each_pair's_order": {"agree": 1, "disagree": 0}, "mean_difference": -0.039, "mean_absolute_difference_as_percent_of_the_mean_size": 12.9, "mean_absolute_difference_in_changes_between_members_as_percent_of_their_mean_size": 12.7}, "LDA against r²SCAN+rVV10": {"on_each_member's_sign": {"agree": 1, "disagree": 1}, "on_each_pair's_order": {"agree": 1, "disagree": 0}, "mean_difference": -0.309, "mean_absolute_difference_as_percent_of_the_mean_size": 102.0, "mean_absolute_difference_in_changes_between_members_as_percent_of_their_mean_size": 17.6}, "one-shot HSE06 against r²SCAN+rVV10": {"on_each_member's_sign": {"agree": 2, "disagree": 0}, "on_each_pair's_order": {"agree": 1, "disagree": 0}, "mean_difference": 0.23, "mean_absolute_difference_as_percent_of_the_mean_size": 76.1, "mean_absolute_difference_in_changes_between_members_as_percent_of_their_mean_size": 15.2}, "HSE06 against r²SCAN+rVV10": {"on_each_member's_sign": {"agree": 2, "disagree": 0}, "on_each_pair's_order": {"agree": 1, "disagree": 0}, "mean_difference": 0.225, "mean_absolute_difference_as_percent_of_the_mean_size": 74.3, "mean_absolute_difference_in_changes_between_members_as_percent_of_their_mean_size": 13.7}}}, {"quantity": "the mean surface stress, in N/m", "methods_and_checks": ["Single points, in VASP unless another code is named, on r²SCAN+rVV10 structures that the learned potential PET-MAD searched, at 0 K with static nuclei. One-shot HSE06 is HSE06's energy and levels on r²SCAN+rVV10's orbitals, without self-consistency. It hasn't been checked against measurements. A search with twice the effort, from another seed, found a lower form, by over 0.02 J/m², in 3 of 34 films with an ending or moved ions that keep their phase. The largest gain was 0.09 J/m², or 8% of their mean surface energy. The records give the forms so found, but a film with no such start may have missed as much."], "members": [{"member": "n = 1", "r²SCAN+rVV10": -0.42}, {"member": "n = 2", "r²SCAN+rVV10": 1.25}]}]}